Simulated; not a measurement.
{"formula": "Y4MgRu3", "space_group": "P4/mmm", "property": "electric field gradients and quadrupole couplings", "method": {"name": "r²SCAN", "program": "dft", "known_error": "In our tests on 74 crystals, 83 quadrupole couplings of various elements lay typically 10% from the measured ones, and within 25% four times in five, though small ones can be far off."}, "notes": ["The gradients are for atoms at rest. Vzz is the tensor's principal value of largest size. A coupling is the size of eQVzz/h, for the isotope's tabulated quadrupole moment Q (Stone, IAEA, INDC(NDS)-0833, 2021). A site's number counts its element's sites in the structure's order."], "caution": "Some of these results are doubtful; see the notes after them.", "values": {"sites": {"Y": {"Vzz_1e21_V_per_m2": 3.27, "asymmetry": 0.77}, "Mg": {"Vzz_1e21_V_per_m2": 0.25, "asymmetry": 0.0, "Vzz_axis": "along c", "isotope": "25Mg", "quadrupole_coupling_size_MHz": 1.22, "highest_NQR_line_MHz": 0.367}, "Ru1": {"Vzz_1e21_V_per_m2": 3.04, "asymmetry": 0.0, "isotope": "101Ru", "quadrupole_coupling_size_MHz": 33.8, "highest_NQR_line_MHz": 10.1}, "Ru2": {"Vzz_1e21_V_per_m2": -2.67, "asymmetry": 0.0, "isotope": "101Ru", "quadrupole_coupling_size_MHz": 29.7, "highest_NQR_line_MHz": 8.92}, "Ru3": {"Vzz_1e21_V_per_m2": -0.88, "asymmetry": 0.0, "isotope": "101Ru", "quadrupole_coupling_size_MHz": 9.83, "highest_NQR_line_MHz": 2.95}}}, "structure": {"cell": {"a": 4.866, "c": 7.096}, "sites": [["Y", "4i", 0, 0.5, 0.2672], ["Mg", "1a", 0, 0, 0], ["Ru", "1b", 0, 0, 0.5], ["Ru", "1c", 0.5, 0.5, 0], ["Ru", "1d", 0.5, 0.5, 0.5]], "relaxed_in": "r²SCAN", "starting_structure": "a calculated one from the Alexandria database"}, "ground_state": {"method": "r²SCAN", "program": "dft", "energy_above_hull_meV_per_atom": 43, "magnetic_order": "none"}, "notes_on_the_results": {"notes": ["At Mg, a coarser mesh of k-points changes the gradient by 6%.", "At Y, Ru1, Ru2 and Ru3, a coarser mesh of k-points may change the gradient by up to a quarter, or by 0.04 × 10²¹ V/m² where it is small."]}, "run_times": {"this_property": ["r²SCAN single point with electric field gradients (8 atoms, 2,304 k-points): 12 s on 16 vCPUs (AMD EPYC).", "r²SCAN single point with electric field gradients (8 atoms, 1,210 k-points): 24 s on 4 vCPUs (AMD EPYC).", "Together these used 4.8 vCPU-minutes."]}}